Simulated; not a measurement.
{"compound": "Fe(C7H3N2)(C5H5)", "formula": "C12H8FeN2", "g_per_mol": 236.1, "ligands_with_charges_guessed_from_their_bond_lengths": {"C7H3N2": "N#CC1=CC=CC1=C=[N-], bound by 5 C", "C5H5": "c1cc[cH-]c1, bound by 5 C"}, "crystal": "The start is a measured structure (at 120 K, Connell et al., 2007, Crystal Structure Report Archive 341; COD 1519812). As it's used here, it's in P2_1/m and is made of molecules, with 2 C12H8FeN2 in a primitive cell.", "method": "Plane-wave PAW DFT in VASP 6.6.1, at 520 eV, without spin–orbit coupling. rev-vdW-DF2 relaxed the crystal, with its cell and in its starting symmetry unless a mode at Γ proved clearly unstable, and the free molecule. r²SCAN-D4, r²SCAN+rVV10 and, in all but the dearest crystals, PBE0-D4 are single points on those structures. The compound is taken to stay this crystal and to evaporate whole: melting, other crystal forms, the loss of a ligand and decomposition weren't calculated, so a value doesn't show that it can be sublimed. Each molecule is in a cube that keeps it over 9 Å from its images, with a dipole correction. The crystal's k-mesh is 3×3×2 for its energies, in a primitive cell of 6.5×6.8×11.4 Å. PBE0's exact exchange is cut off at 7 Å in both phases. No larger or smaller molecule was tried in the vapour. Every method shares rev-vdW-DF2's harmonic vibrations. The crystal has no thermal expansion or disorder, which overstates the entropy of sublimation and the pressure. The gas is ideal, with one conformer and any mirror image. Above its melting point the real pressure is the liquid's, which is lower. The vibrations come from finite differences, of 0.007 Å in the gas and 0.007 Å in the crystal, in a cell of 138 atoms at one k-point, with Phonopy and no dipole–dipole correction. Imaginary modes count as real, and none as under 8 cm⁻¹. By our own approximation, each group that can turn has a weak further spring, so that its entropy tends to a free rotor's and doesn't grow without limit.", "known_errors": ["In a check against measurements, rev-vdW-DF2 met our marks for enthalpies and temperatures, but missed our mark for changes between like compounds. They're mostly halides, carbonyls, cyclopentadienyls and β-diketonates, with no amide or alkoxide. Some vibrations, single points and gases' shapes were redone after its first scores.", "On 69 measured crystals the enthalpy's mean error was 13% in rev-vdW-DF2, 13% in r²SCAN-D4, 19% in r²SCAN+rVV10 and 11% in PBE0-D4, with biases of +8%, +3%, +17% and +3%. Part of that is the measurements', as two of one compound differ by 13% on average, in the 39 that have several. In rev-vdW-DF2 the change between 92 like pairs was off by 14 kJ/mol (81% of its mean size), with the right sign in 40 of the 53 changes of 10 kJ/mol or more.", "On 29, the kelvins at which a measured pressure is reached were off by 8%, 12%, 8% and 12%, in that order of methods, and the pressures by a mean 1.0, 1.6, 1.0 and 1.7 powers of ten. For the 16 metal-organics, hypothetical packings included, log10 of the calculated pressure over the measured one averaged +1.2, +1.9, +0.1 and +2.4, and 9 M(acac)3's entropies of sublimation were 12 to 20% too high, which r²SCAN+rVV10's high enthalpies offset.", "Hypothetical packings were off by 24% in 25 enthalpies and 15% in 6 temperatures, in rev-vdW-DF2. The worst temperature, ZrBr4's, was off by -44%.", "A second DFT program, our DFT code, repeated 44 early crystals' static energies on the same structures. It differed by a mean 1.5% in r²SCAN+rVV10, but was always lower in rev-vdW-DF2: by 4 to 7% for compounds with carbon, and by up to 18% for halides.", "In small crystals, 680 eV (six tested) or finer grids (five) moved the static energies by 0.6% at most. Another 3 Å on the least vacuum and the mesh's least repeat (eleven) moved them by up to 0.3%, or 2% in SbI3. A larger cell for the vibrations moved six crystals' entropies by up to 1.6%, and their lowest optical modes by up to 7%, but in 39 whose first cell had forces of over 0.04 eV/Å it moved the entropy by up to 6%, and in 17 of those a low mode by 10 to 58%. ", "For a random 30 early molecules of over 35 atoms, a longer search of the gas's shapes, from another seed, gained at most 0.6 kJ/mol (0.3% of the static energy). "], "spin": {"net_unpaired_electrons": "0", "about": "No other spin of the crystal's own molecule was calculated."}, "sublimation": [{"change": "Fe(C7H3N2)(C5H5), crystal → Fe(C7H3N2)(C5H5), gas", "static_energy_kJ_per_mol": {"rev-vdW-DF2": 119.7, "r²SCAN-D4": 111.9, "r²SCAN+rVV10": 126.7, "PBE0-D4": 108.3, "range": "18.4 kJ/mol, 16% of their mean size"}, "enthalpy_at_298_K_kJ_per_mol": {"rev-vdW-DF2": 114.0, "r²SCAN-D4": 106.2, "r²SCAN+rVV10": 121.0, "PBE0-D4": 102.6, "range": "18.4 kJ/mol, 17% of their mean size"}, "entropy_at_298_K_and_1_bar_J_per_mol_K": 210, "zero_point_change_kJ_per_mol": -3.8}], "vapour_pressure_over_the_crystal": {"°C": [25, 100, 150, 200], "log10_Pa": {"rev-vdW-DF2": [0.0], "r²SCAN-D4": [-2.6, 1.1, 2.8, 4.2], "r²SCAN+rVV10": [-5.2, -1.0, 1.0, 2.5], "PBE0-D4": [-2.0, 1.6, 3.2, 4.6]}, "K_at_which_it_is_133_Pa_(1_Torr)": {"rev-vdW-DF2": 432, "r²SCAN-D4": 402, "r²SCAN+rVV10": 459, "PBE0-D4": 388, "range": "71 K, 17% of their mean size"}}, "parts_of_the_first_static_energy_kJ_per_mol": {"parting_the_rigid_molecules_in_rev-vdW-DF2": 121.8, "their_relaxing_in_the_gas_in_rev-vdW-DF2": -2.1, "the_D4_term_of_r²SCAN-D4": 55.0, "the_D4_term_of_PBE0-D4": 94.8}, "in_rev-vdW-DF2": {"mean_bonds_Å": {"measured": {"Fe–C": 2.05}, "relaxed_crystal": {"Fe–C": 2.037}, "gas": {"Fe–C": 2.034}}, "crystal": {"density_g_per_cm3": 1.686, "short_contacts_between_molecules_Å": {"N···H": 2.49, "C···H": 2.83, "N···C": 3.38, "Fe···N": 3.99}, "lowest_optical_modes_at_Γ_cm-1": "42 50 53 55 67 73 79 79 82 98 102 108", "space_group": "P2_1/m", "hall_symbol": "-P 2yb", "cell_Å_and_degrees": [6.464, 11.41, 6.79, 90.0, 111.76, 90.0], "fractional_sites": "Fe 0.0137 0.7500 0.1125; N 0.5559 0.5504 0.2566; C 0.7085 0.6124 0.2861; C 0.0428 0.6484 0.8767; C 0.1819 0.7500 0.9107; C 0.8168 0.6871 0.8203; C 0.2589 0.7500 0.4101; C 0.1230 0.6481 0.3776; C 0.8960 0.6859 0.3266; H 0.1021 0.5583 0.8987; H 0.3623 0.7500 0.9600; H 0.6729 0.6301 0.7911; H 0.4370 0.7500 0.4456; H 0.1802 0.5579 0.3885"}, "gas": {"Fe(C7H3N2)(C5H5)": {"search": "The learned potential OrbMol-v2 relaxed 24 shaken starts, with any groups turned, and no other isomer tried. DFT relaxed the shape that it has in the crystal's start, and the potential's lowest. The first ended lower, by 2.8 kJ/mol. One ring was then turned halfway to its next atom and it was relaxed again, which gained under 0.3 kJ/mol, if anything.", "ligand_atoms_at_bonding_distance": "Fe has 10 C", "dipole_D": 7.6, "symmetry_within_0.3_Å": {"symmetry_number": 1}, "lowest_modes_cm-1": "36 74 78 99 182 194 197 311 360 362 443 463", "structure_Å": "Fe 0.538 -0.360 0.024; N -2.124 1.642 -2.364; N -2.249 1.752 2.160; C -1.760 0.807 -1.634; C -1.846 0.883 1.494; C 2.199 0.011 -1.100; C 2.544 -0.714 0.088; C 1.578 1.239 -0.703; C 2.135 0.068 1.217; C 1.539 1.274 0.727; C -0.387 -2.188 0.043; C -0.706 -1.464 -1.146; C -0.770 -1.407 1.175; C -1.311 -0.214 -0.761; C -1.351 -0.178 0.697; H 2.356 -0.324 -2.122; H 3.010 -1.696 0.124; H 1.158 1.988 -1.371; H 2.235 -0.216 2.262; H 1.083 2.054 1.334; H 0.096 -3.161 0.080; H -0.530 -1.780 -2.171; H -0.651 -1.673 2.223"}}}, "run_times": ["r²SCAN single point on a molecule, to choose its spin, in VASP (23 atoms): 48 s on 16 vCPUs (AMD EPYC).", "rev-vdW-DF2 relaxation of a crystal and its cell in VASP (46 atoms): 429 s on 16 vCPUs (AMD EPYC).", "rev-vdW-DF2 force constants of a crystal by finite differences in VASP (138 atoms): 3,495 s on 16 vCPUs (AMD EPYC).", "phonons and free energies from the force constants, in Phonopy (46 atoms): 3 s on 4 vCPUs (AMD EPYC).", "single points on a crystal, up to r²SCAN+rVV10, in VASP (46 atoms): 204 s on 16 vCPUs (Intel Xeon).", "single points on a crystal, up to PBE0, in VASP (46 atoms): 2,799 s on 16 vCPUs (Intel Xeon).", "rev-vdW-DF2 single point on a molecule in its crystal's shape, in VASP (23 atoms): 79 s on 16 vCPUs (Intel Xeon).", "a search of a molecule's shapes, with the learned potential OrbMol-v2 (23 atoms): 66 s on 8 vCPUs (AMD EPYC).", "rev-vdW-DF2 relaxation of a molecule in VASP, 3 runs (23 atoms): 380 to 656 s each on 16 vCPUs (AMD EPYC, Intel Xeon).", "rev-vdW-DF2 force constants of a molecule by finite differences in VASP, 2 runs (23 atoms): 1,356 to 1,436 s each on 16 vCPUs (AMD EPYC, Intel Xeon).", "single points on a molecule, up to r²SCAN+rVV10, in VASP (23 atoms): 235 s on 16 vCPUs (AMD EPYC).", "single points on a molecule, up to PBE0, in VASP (23 atoms): 144 s on 16 vCPUs (AMD EPYC)."]}